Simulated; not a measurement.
{"formula": "CaNb2O(P4O13)(P2O7)", "space_group": "C2/m", "property": "surface energy and band edges", "of": {"face": "(1 1 0)", "termination": "2 O (out of 3 O), with O (out of 3 O) at 0.40 Å and 2 P at 1.43 Å beneath it as cut"}, "method": {"name": "r²SCAN on a slab, with HSE06 for the band edges that are marked so", "program": "dft", "known_error": "In our tests on ten faces, ionisation energies were on average 0.4 eV off in HSE06 and 0.8 in r²SCAN, and up to 1.1 and 1.7 too low (MgO), and seven faces' affinities 0.3 and 0.4 eV off on average, and up to 0.9 and 1.2; the surface energy is untested."}, "notes": ["The band edges are the crystal's own, and leave out the face's states in the gap.", "The cut isn't flat, but goes round some atoms.", "The cut breaks 3.8 Nb–O (1.98 to 2.04 Å) and 1.9 Ca–O (2.28 Å) bonds per nm², for the two new faces together.", "The slab is bare and stoichiometric. A learned potential (PET-OMat) chose its cut and starting positions, from which r²SCAN relaxed it, with its middle held. A reconstruction may have been missed.", "The remaining notes are on the crystal's structure and ground state.", "The gap in r²SCAN is typically 20 to 30% too narrow, by our tests."], "caution": "Some of these results are doubtful; see the notes after them.", "structure": {"cell": {"a": 13.336, "b": 10.656, "c": 12.419, "beta": 96.1}, "sites": [["Ca", "4i", 0.2247, 0, 0.6363], ["Nb", "4g", 0, 0.2449, 0], ["Nb", "4i", 0.2862, 0, 0.3215], ["P", "4i", 0.1402, 0, 0.9091], ["P", "4i", 0.3431, 0, 0.0428], ["P", "8j", 0.0602, 0.2632, 0.6027], ["P", "8j", 0.1101, 0.2399, 0.2674], ["O", "4h", 0, 0.3302, 0.5], ["O", "4i", 0.1265, 0, 0.7897], ["O", "4i", 0.2593, 0, 0.9424], ["O", "4i", 0.2774, 0, 0.4589], ["O", "4i", 0.2971, 0, 0.1459], ["O", "8j", 0.0237, 0.1946, 0.3381], ["O", "8j", 0.0571, 0.2394, 0.1498], ["O", "8j", 0.0946, 0.3817, 0.9726], ["O", "8j", 0.0987, 0.116, 0.9647], ["O", "8j", 0.1018, 0.3692, 0.6756], ["O", "8j", 0.1308, 0.1688, 0.5689], ["O", "8j", 0.1506, 0.3639, 0.3005], ["O", "8j", 0.1845, 0.1317, 0.2778]], "relaxed_in": "r²SCAN", "starting_structure": "a measured one from the Crystallography Open Database", "slab": {"atoms": 180, "thickness_A": 24.9, "surface_cell": {"a": 8.54, "b": 12.42, "gamma": 94.8}}}, "values": {"surface_energy_J_per_m2": 0.71, "ionisation_energy_eV": 9.75, "electron_affinity_eV": 6.77, "ionisation_energy_hse06_eV": 10.63, "electron_affinity_hse06_eV": 6.58, "gap_at_face_eV": 1.66, "filled_surface_states_above_valence_top_eV": 1.32, "tensile_surface_stress_averaged_over_directions_N_per_m": 1.2, "outer_atoms_move_out_from_slab_middle_A": {"O": {"least": -0.11, "greatest": 0.11}}}, "ground_state": {"method": "r²SCAN", "program": "dft", "energy_above_hull_meV_per_atom": 0, "magnetic_order": "none"}, "notes_on_the_results": {"notes": ["Relaxing moves O atoms by up to 1.1 Å, so the values are of a face that has rearranged, and may no longer end as it was cut."]}, "run_times": {"this_property": ["The learned potential PET-OMat, first guess at the structure, which DFT may not use (60 atoms): 22 s on 4 vCPUs (AMD EPYC).", "The learned potential PET-OMat, screening and relaxations of candidate slabs, 4 runs: from 8.8 min (at most 128 atoms, 1 face) to 46 min (at most 128 atoms, 9 faces) on 16 vCPUs (AMD EPYC), summing to 89 min.", "r²SCAN relaxation in a fixed cell, 5 runs (4 k-points, cell with vacuum): from 54 s (60 atoms, 17 steps) to 2.4 min (180 atoms, 8 steps) on 16 vCPUs (AMD EPYC), summing to 8.8 min.", "r²SCAN single point (120 atoms, 6 k-points, cell with vacuum): 4 s on one H100 GPU.", "r²SCAN single point (60 atoms, 18 k-points): 38 s on 4 vCPUs (Intel Xeon 6975P-C).", "r²SCAN single point, 12 runs: from 14 s (60 atoms, 18 k-points) to 5.2 min (120 atoms, 49 k-points, cell with vacuum) on 16 vCPUs (AMD EPYC), summing to 15 min.", "r²SCAN single point with band energies, 4 runs: from 10 s (60 atoms, 8 k-points, bands at 1 k-point) to 4.4 min (180 atoms, 6 k-points, bands at 17 k-points, cell with vacuum) on 16 vCPUs (AMD EPYC), summing to 8.4 min.", "HSE06 single point with band energies (60 atoms, 12 k-points, bands at 1 k-point): 38 s on 32 vCPUs (AMD EPYC).", "HSE06 single point, 2 runs (120 atoms, 2 k-points, cell with vacuum): 2.0 to 2.8 min each on 16 vCPUs (AMD EPYC).", "Together these used 34 vCPU-hours and 4 s of an H100.", "These runs were for 4 cuts of its faces together."]}}